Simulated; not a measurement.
{"formula": "La2ZnTi2O8", "space_group": "P-4m2", "property": "lattice thermal conductivity", "of": {"temperature_K": 300}, "method": {"name": "the phonons' Boltzmann equation with three-phonon, four-phonon and isotope scattering, and wave-like tunnelling between branches, on forces from r²SCAN", "program": "The DFT code, phono3py 4.13 and FourPhonon 1.3, with our own scripts for the force constants", "known_error": "In our test of r²SCAN near 300 K on 44 crystals that are bonded in three dimensions, it lay typically 13% above single crystals' measured values and 50% above polycrystals', and one in ten was off by a factor of 2."}, "notes": ["The crystal is taken as perfectly ordered, and any mixing of its elements on one kind of site, as in a solid solution, would usually lower the conductivity, and greatly if their masses differ widely.", "The conductivity is a mean over directions, for the perfect lattice as it is at 0 K, whether or not that survives to this temperature.", "The force constants were fitted to the forces in 108 randomly displaced supercells, with Born charges found by perturbation theory with r²SCAN.", "The strongest bonds set the cubic forces' share, which says little of a loosely held atom.", "The carriers' medians are weighted by the heat that each mode carries, and that of the free path needn't be the product of the other two. These medians follow whichever modes still carry the heat, so more scattering can raise them.", "The carriers' speed along a direction is only its part that way, and the figures that name no direction are of the mean.", "Branches are counted from the lowest at each wavevector.", "The phonons' mesh has 507 wavevectors, and a listed mode's share of the heat is that of all its equivalent wavevectors together. The modes nearest Γ also stand for the longer waves that the mesh misses, so their shares, and those of the lowest frequencies, depend on the mesh.", "Tunnelling between branches is in the conductivity, and is left out of the shares of the heat and of the medians.", "Wavevectors q are in the reciprocal axes of the conventional cell.", "The remaining notes are on the crystal's structure and ground state.", "The gap in r²SCAN is typically 20 to 30% too narrow, by our tests."], "structure": {"cell": {"a": 3.69, "c": 12.695}, "sites": [["La", "2g", 0, 0.5, 0.3844], ["Zn", "1a", 0, 0, 0], ["Ti", "2g", 0, 0.5, 0.7942], ["O", "2e", 0, 0, 0.2454], ["O", "2f", 0.5, 0.5, 0.2502], ["O", "2g", 0, 0.5, 0.5741], ["O", "2g", 0, 0.5, 0.9353]], "relaxed_in": "r²SCAN", "starting_structure": "a calculated one from the Materials Project"}, "values": {"conductivity_W_per_m_K": 6.5, "conductivity_by_axis_W_per_m_K": {"a": 7.8, "b": 7.8, "c": 3.8}, "isotopically_pure_conductivity_W_per_m_K": 6.5, "conductivity_in_100_nm_grains_W_per_m_K": 4.3, "conductivity_by_axis_within_one_100_nm_grain_W_per_m_K": {"a": 5.4, "b": 5.4, "c": 2.1}, "frequency_below_which_heat_is_carried_in_100_nm_grains_cm-1": {"50%": 95, "90%": 349}, "percent_of_heat_by_the_lowest_three_branches_in_100_nm_grains": 46, "lattice_thermal_diffusivity_mm2_per_s": 2.6, "isochoric_heat_capacity_MJ_per_m3_K": 2.47, "heat_carriers": {"median_free_path_nm": 33, "median_speed_km_per_s": 3.1, "median_lifetime_ps": 11, "percent_of_heat_capacity_that_carries_half_the_heat": 0.85}, "heat_carriers_along_the_best_direction": {"median_speed_km_per_s": 2.5, "median_lifetime_ps": 7.4, "percent_of_heat_capacity_that_carries_half_the_heat": 0.67}, "heat_carriers_along_the_worst_direction": {"median_speed_km_per_s": 2.2, "median_lifetime_ps": 24, "percent_of_heat_capacity_that_carries_half_the_heat": 0.1}, "frequency_below_which_heat_is_carried_cm-1": {"50%": 60, "90%": 319}, "percent_of_heat_by_frequency_cm-1": {"0 to 50": 45, "50 to 100": 24, "100 to 150": 12, "150 to 200": 3, "200 to 250": 3, "250 to 300": 2, "300 to 350": 5, "350 to 400": 3, "over 400": 4}, "percent_of_heat_by_branch": {"1": 29, "2": 21, "3": 13, "4": 4, "5": 5, "6": 3, "7 to 39": 25}, "modes_that_carry_the_most_heat": [{"branch": 1, "at": "q = (1/13, 0, 0)", "equivalent_wavevectors": 4, "frequency_cm-1": 24, "speed_km_per_s": 3.6, "lifetime_ps": 120, "percent_of_heat": 8.1}, {"branch": 3, "at": "q = (1/13, 0, 0)", "equivalent_wavevectors": 4, "frequency_cm-1": 48, "speed_km_per_s": 6.5, "lifetime_ps": 23, "percent_of_heat": 5.0}, {"branch": 2, "at": "q = (1/13, 0, 1/3)", "equivalent_wavevectors": 8, "frequency_cm-1": 37, "speed_km_per_s": 3.1, "lifetime_ps": 36, "percent_of_heat": 3.7}, {"branch": 1, "at": "q = (1/13, 1/13, 0)", "equivalent_wavevectors": 4, "frequency_cm-1": 34, "speed_km_per_s": 3.5, "lifetime_ps": 64, "percent_of_heat": 3.7}, {"branch": 2, "at": "q = (0, 0, 1/3)", "equivalent_wavevectors": 2, "frequency_cm-1": 27, "speed_km_per_s": 2.5, "lifetime_ps": 120, "percent_of_heat": 2.8}, {"branch": 1, "at": "q = (0, 0, 1/3)", "equivalent_wavevectors": 2, "frequency_cm-1": 27, "speed_km_per_s": 2.5, "lifetime_ps": 120, "percent_of_heat": 2.8}, {"branch": 1, "at": "q = (2/13, 1/13, 1/3)", "equivalent_wavevectors": 16, "frequency_cm-1": 47, "speed_km_per_s": 3.1, "lifetime_ps": 19, "percent_of_heat": 2.8}, {"branch": 2, "at": "q = (1/13, 0, 0)", "equivalent_wavevectors": 4, "frequency_cm-1": 26, "speed_km_per_s": 3.6, "lifetime_ps": 41, "percent_of_heat": 2.7}], "heat_capacity_weighted_anharmonic_linewidth_percent_of_frequency": 2.6, "cubic_forces_at_classical_thermal_displacements_percent_of_harmonic": 15, "four_phonon_percent_of_heat_carrying_phonons_scattering": 7, "tunnelling_percent_of_conductivity": 8}, "ground_state": {"method": "r²SCAN", "program": "dft", "energy_above_hull_meV_per_atom": 90, "magnetic_order": "none"}, "notes_on_the_results": {"notes": ["The conductivity would be 7% higher without four-phonon scattering, and unchanged in the relaxation-time approximation.", "Our own correction for the longest sound waves, which phono3py's mesh samples poorly, gives 14% of the conductivity.", "The grains' walls are taken to scatter every phonon. The conductivity in grains includes 0.50 W/(m K) of tunnelling, which was calculated again with the walls' scattering added to the modes' widths. The values by axis within one grain include tunnelling.", "Tunnelling isn't calculated again for the mean values without four-phonon scattering and with one isotope of each element, but is held at 0.50 W/(m K).", "By the fitted force constants, the lowest optical mode at Γ is 70 cm⁻¹, moving the atoms mostly perpendicular to c, with 57% of its kinetic energy on La, 15% on Zn, 14% on Ti and 14% on O; and the lowest mode of the waves that double the cell, at Z, is 33 cm⁻¹, moving the atoms mostly perpendicular to c, with 61% of its kinetic energy on La, 19% on O and 13% on Ti. Under 40 cm⁻¹ the fit can be off by tens of cm⁻¹, and can hide a weak instability. A mode can be low because its atoms are heavy, so these shares needn't show which atom is held most loosely.", "A separate calculation of its harmonic spectrum, by frozen waves, found no imaginary mode at its own wavevectors."]}, "run_times": {"this_property": ["Drawing of randomly displaced supercells: 1 s on 4 vCPUs (AMD EPYC).", "r²SCAN single point, 102 runs: from 13 s (39 atoms, 6 k-points) to 32 s (65 atoms, 4 k-points) on 4 vCPUs, summing to 39 min.", "r²SCAN single point, 10 runs: from 5 s (52 atoms, 8 k-points) to 23 s (65 atoms, 10 k-points) on 16 vCPUs, summing to 2.4 min.", "r²SCAN DFPT permittivity and Born charges with their ground state (13 atoms, 100 k-points, further k-points of its own for the field's response): 5 s on 16 vCPUs (AMD EPYC).", "phono3py and FourPhonon, phonon Boltzmann transport with three-phonon scattering and randomly sampled four-phonon processes, after a fit of force constants to given forces (13 atoms, 507 three-phonon q-points): 2.8 min on 16 vCPUs (Intel Xeon).", "Together these used 4.0 vCPU-hours."]}}